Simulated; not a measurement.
{"formula": "Ba2Pd3Ga2", "space_group": "C2/m", "property": "optical response and colour of a metal", "method": {"name": "r²SCAN", "program": "dft", "known_error": "In our tests on 21 metals, its reflectance near 633 nm missed the measured one by 4 percentage points in the median, but by 19 to 28 in copper, TiN and AuAl₂, and in an earlier test by 38 in VN."}, "notes": ["The spectrum is that of independent particles, without local fields or spin–orbit coupling. The free electrons' damping isn't calculated, but taken as 0.1 eV. The transitions between bands are smeared by 0.1 eV, and their lifetimes, which would smooth peaks and dips, are left out.", "A reflectance is a flat surface's at normal incidence, and the colour is that of its mirror reflection in daylight. They and ε are means over polarisations. The film is free-standing and has that mean ε, and the sunlight is AM1.5G. The sphere is far smaller than the wavelength, and a value for a range is a mean over photon energy. The dip is the lowest clear local minimum from 390 to 750 nm, and its place is only rough.", "The lowest plasmon is taken as the first energy at which ε₁ rises through zero with an ε₂ under 2, or under 5 if that zero is sharp. The strongest peak of energy loss can lie far higher. Over 8 eV ε₁ often grazes zero, so the plasmon can be many eV wide, and another zero could have counted. Its energy hasn't been tested against measurement."], "values": {"unscreened_plasma_energy_of_free_electrons_eV": 3.25, "least_unscreened_plasma_energy_over_polarisations_eV": 1.89, "polarisation_of_plasmon_and_onset": "in the direction in which the crystal conducts best", "lowest_plasmon_eV": 8.61, "interband_onset_eV": null, "reflectance_percent": {"450 nm": 44, "550 nm": 45, "633 nm": 49, "650 nm": 50}, "permittivity_at_633_nm": {"ε1": -2.1, "ε2": 10}, "dip_in_reflectance": {"wavelength_nm": 480, "reflectance_percent": 41}, "interband_ε2": {"0.5 eV": 41, "0.75 eV": 43, "1 eV": 33, "1.25 eV": 24, "1.5 eV": 18, "2 eV": 10, "3 eV": 11, "5 eV": 4.4}, "plasmonic_quality_−ε1/ε2_at_633_nm": 0.2, "colour_CIELAB": {"L*": 73, "a*": 3, "b*": 2, "C*": 4}, "sunlight_absorbed_by_an_opaque_piece_percent": 45, "daylight_through_a_10_nm_film_percent": 40, "width_of_hyperbolic_range_eV": 0.0, "absorption_of_a_small_sphere_in_water_um2_per_um3": {"400 to 700 nm": 21, "700 to 1350 nm": 6.9}, "mean_interband_ε2_from_800_to_2500_nm": 32}, "structure": {"cell": {"a": 12.254, "b": 4.111, "c": 7.471, "beta": 116.93}, "sites": [["Ba", "4i", 0.3654, 0, 0.2543], ["Pd", "2a", 0, 0, 0], ["Pd", "4i", 0.1602, 0, 0.4271], ["Ga", "4i", 0.3722, 0, 0.7838]], "relaxed_in": "r²SCAN", "starting_structure": "a calculated one from the Alexandria database"}, "ground_state": {"method": "r²SCAN", "program": "dft", "energy_above_hull_meV_per_atom": 97, "magnetic_order": "none"}, "notes_on_the_results": {"notes": ["The free electrons' plasma energy is 3.25 eV (4.0 along b, 3.5 at 41° from c and 1.9 at 14° from a). The plasmon is given for light polarised in the direction in which the crystal conducts best. That polarisation's ε₁ first rises through zero at 0.55 eV, but with an ε₂ of 63 that is too damped to count as a plasmon. The lowest zero that is sharp, or has little loss, is the plasmon at 8.61 eV.", "Up to 8 eV, the mean ε₂ of the transitions between bands has a local peak of 3.6 at 7.1 eV. For light polarised in the direction in which the crystal conducts best, the ε₂ of the transitions between bands is already over 1 at 0.3 eV, the lowest energy that is looked at, so no onset is given. A clear window, in which it stays under 1 just above the plasmon, is looked for only where the plasmon lies under 5 eV.", "At 633 nm, by axis, ε is −10 + 11i along b, 0.74 + 11i nearly perpendicular to the ab plane and 3.3 + 9.4i at 7° from a. Depending on the polarisation, the reflectance runs from 36 to 68%, a contrast of 32 points.", "The absorption of a small sphere of it in water has no strong, clear peak between 0.5 and 5 eV, but rises to 101 μm² per μm³ by 5 eV. The sphere's plasmon needs ε₁ near −3.5 and a small ε₂.", "From 0.34 eV to 3.60 eV, ε₁ is negative for one polarisation and positive for another, and that is the widest of several such stretches. But to count as hyperbolic it has to be larger in size than ε₂ in both, and no such range is 0.05 eV wide. Within that stretch it comes nearest at 0.72 eV, where ε is −27 + 36i at 47° from c and 14 + 23i at 20° from a."]}, "run_times": {"this_property": ["r²SCAN single point with independent-particle optics (7 atoms, 384 k-points, 124 bands, k·p interpolation between the k-points): 3.9 min on 4 vCPUs (Intel Xeon)."]}}